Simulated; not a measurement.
{"property": "hyperfine couplings of a paramagnetic defect, as ESR and ENDOR would see them", "host": "hafnon, HfSiO₄", "formula": "HfSiO4", "defect": "a vacancy of Hf", "symbol": "v_Hf", "charge": -1, "spin_S": "1/2", "method": "Every coupling is calculated by DFT, and not measured, in the plane-wave PAW program VASP 6.6.1 (a patched build), with the tensors as in Szász, Hornos, Marsman and Gali (Phys. Rev. B 88, 075202). Each is under its method's name: the screened hybrid HSE06; DD-PBE0, an unscreened hybrid with a share of 1/ε∞ = 0.269 of exact exchange (with ε∞ from r²SCAN in our DFT code); the meta-GGA r²SCAN; or the GGA PBEsol. With less exact exchange a trapped carrier tends to spread further. The cell has 180 sites, on r²SCAN's lattice from our DFT code, with the Γ point alone, a cutoff of 400 eV and the PAW files Hf_sv, O and Si_GW. The starting structure and the spin came from an earlier search over sites, shapes and spins, in r²SCAN and HSE06 in our DFT code. HSE06 relaxed it at that spin, aiming at forces under 0.05 eV/Å. Each method was then made self-consistent at that one structure and spin, from HSE06's orbitals. The contact term includes VASP's perturbative term for the core's polarisation at O, which VASP finds with a GGA's potential in every method. It leaves out the frozen core's polarisation at Hf and Si. No quadrupole coupling is given for Hf, as the field gradient there depends too much on the PAW file or on spin–orbit coupling. The calculation is scalar-relativistic, with no spin–orbit coupling, and so has no g shift and no orbital term. It has no vibrations either. Nuclear spins, moments and abundances are from EasySpin's table, after Stone (IAEA INDC(NDS)-0658 and 0650).", "lab_check": "For nuclei other than transition-metal guests' own, the method passed its check against 73 measured couplings of 45 centres: HSE06's median error in a coupling's size was 7%, with 65 within 30%. DD-PBE0's was 7%, r²SCAN's 10% and PBEsol's 19%. HSE06's median error in 16 measured quadrupole couplings' sizes was 8%, and 58 of 71 centres had the point group of their source's model. Signs weren't checked, and many of the measured values were read from abstracts or from others' tables. Another 8 measured centres have no finished calculation.", "known_error": "In tests in HSE06 on a few centres, the largest coupling of the atom with the most spin changed by up to 7% in a cell twice as large (5 centres, in SiC, AlN, Si₃N₄ and HfO₂), by up to 3% with a higher cutoff and finer grids (9 centres), and by under 1% when relaxed further (10). In the first two of those tests, weaker couplings changed by up to 11% and 6%. All of those were at the Γ point. For five more centres in smaller cells of InGaZnO₄, In₂O₃ and ZnO, three of them at a mean-value point, the higher cutoff and finer grids changed none by over 4%. In narrower gaps the spin reaches further, and the errors are larger: for Se⁺ in Si, in PBEsol, 512 sites on a mesh changed the nearest Si's coupling by about 20%, and a weaker one by over a factor of two. Each PAW file was tested on a few small radicals or free ions, against all-electron X2C in PySCF in the same functional, with the coupling's operator by our own code. Each isotope below has VASP's error in a for the worst test with s-like spin, and for the worst with pure p or d spin, whose a comes from polarisation alone, where there was such a test. Those errors are percentages of the all-electron HSE06 value, and a positive one lies on the side away from zero. With p or d spin, much of r²SCAN's and PBEsol's difference from HSE06 in a is this error in the core's treatment, so b and the atoms' spins compare the functionals more fairly. The field gradients weren't tested in that way. Quadrupole couplings of B, Zn, Ga, Ge and In may be somewhat off. Searching 61 defects again, with three times the random moves, found a lower state at 7 of their 183 stable charges (4%).", "definitions": "Couplings are for H = S·A·I, with the state's whole spin S, and include the sign of the isotope's magnetic moment. The isotropic part a is the contact term. The axial part b is half of the dipolar principal value of largest size, so an axial tensor has a + 2b along its axis and a − b across it. At g = 2, 28.0 MHz splits a line by 1 mT. Vzz is the electric field gradient's principal value of largest size, and η is |Vxx − Vyy|/|Vzz|. In the methods other than HSE06, b and Vzz are from the principal values whose axes lie nearest to HSE06's. An atom's spin is the net spin, in electrons, of all the space that is nearer to it than to any other atom, so a vacancy's is shared among its neighbours. The parts by angular momentum are those within its PAW sphere, which misses much of a diffuse orbital and can take in some of a neighbour's. Places are in Å from the defect's middle. They and the axes are in the Cartesian frame of the primitive cell below. A small v is a vacancy.", "notes": ["In the search this charge was never the lowest, at any Fermi level in the gap, so it would be seen only out of equilibrium, as after light or irradiation."], "structure_in_HSE06": {"in_words": "An 8-fold site of Hf is empty. Of the host's other atoms, these have drawn together: O–O from 2.83 to 1.45 Å.", "atoms_as_element_x_y_z_spin": ["O 1.53 0.39 1.01 0.00", "O 0.05 -2.09 -0.46 0.88", "O -2.16 0.00 0.39 0.01", "O -0.02 2.20 -0.32 0.00", "O 0.60 1.04 1.92 0.00", "O 1.35 -0.01 -2.04 0.00", "O -1.32 -0.06 -2.12 0.02", "O -0.04 -1.47 2.16 0.00", "Si 0.03 -0.02 -2.95 0.00"]}, "spin_on_all_atoms_by_element": {"HSE06": {"Hf": -0.01, "O": 1.01, "Si": -0.01}, "DD-PBE0": {"Hf": -0.01, "O": 1.01, "Si": -0.01}, "r²SCAN": {"Hf": -0.01, "O": 1.02, "Si": -0.01}, "PBEsol": {"Hf": -0.01, "O": 1.02, "Si": -0.01}}, "isotopes": {"¹⁷O": {"I": "5/2", "γ/2π_MHz/T": -5.774, "Q_barn": -0.0256, "natural_abundance_percent": 0.038, "tests_on_radicals": {"with s-like spin": {"all_electron_a_in_HSE06_MHz": -275, "VASP's_error_percent": {"HSE06": 3, "r²SCAN": 15, "PBEsol": 6}}, "with pure p spin": {"all_electron_a_in_HSE06_MHz": -58.8, "VASP's_error_percent": {"HSE06": 5, "r²SCAN": 69, "PBEsol": 19}}, "VASP's_error_in_b_in_HSE06_percent": 2}}, "²⁹Si": {"I": "1/2", "γ/2π_MHz/T": -8.465, "natural_abundance_percent": 4.6832, "tests_on_radicals": {"with s-like spin": {"all_electron_a_in_HSE06_MHz": -416, "VASP's_error_percent": {"HSE06": 1, "r²SCAN": -5, "PBEsol": 2}}, "with pure p spin": {"all_electron_a_in_HSE06_MHz": -145, "VASP's_error_percent": {"HSE06": 3, "r²SCAN": -15, "PBEsol": 8}}, "VASP's_error_in_b_in_HSE06_percent": -1}}, "¹⁷⁷Hf": {"I": "7/2", "γ/2π_MHz/T": 1.728, "Q_barn": 3.37, "natural_abundance_percent": 18.6, "tests_on_radicals": {"with pure d spin": "none", "with s-like spin": {"all_electron_a_in_HSE06_MHz": 511, "VASP's_error_percent": {"HSE06": 10, "r²SCAN": 10, "PBEsol": 12}}, "VASP's_error_in_b_in_HSE06_percent": -7}}}, "about_the_shells": "No symmetry was imposed on the runs. The approximate point group has those of the crystal's operations that keep the nearby atoms within 0.07 Å (0.2 Å in a flexible network, if its bonds match), and the main spins and their couplings within 15%, in HSE06 or on a mesh if one was run. Spins and tensors are averaged over it, since the supercell and its k-point often have less symmetry than the defect. Where they split like nuclei by more than that, the group found is too low. A shell is the nuclei of one element that lie about as far from the defect's middle and whose principal values match within about 5% of the largest, by symmetry or by chance. Its values are their mean, and its place, neighbours and axis are those of one of them. Only the defect's own atoms, those with the most spin and the most strongly coupled are given, and none that lies nearly as close to the defect's image in the next cell. The values are for one frozen structure, whose spin can be gathered on fewer atoms than ESR finds. A real centre that hops or tunnels between like distortions shows their average, and one on another of the host's sites may differ.", "approximate_point_group": "C1", "shells": [{"nucleus": "¹⁷O", "count": 1, "role": "the one with the most spin in HSE06", "place_Å": "0.05 -2.09 -0.46", "neighbours": "1 Si at 1.69 Å and 1 Hf at 2.36 Å", "spin_on_each_atom": {"HSE06": 0.882, "DD-PBE0": 0.892, "r²SCAN": 0.788, "PBEsol": 0.61}, "spin_in_its_sphere_in_HSE06": {"s": 0.011, "p": 0.696}, "isotropic_a_MHz": {"HSE06": -40.8, "DD-PBE0": -42.2, "r²SCAN": -87.2, "PBEsol": -17.9}, "core's_part_of_a_in_HSE06_MHz": 109, "axial_b_MHz": {"HSE06": -130, "DD-PBE0": -132, "r²SCAN": -118, "PBEsol": -89.1}, "principal_values_in_HSE06_MHz": [-301, 91.1, 87.8], "axis_of_b_in_HSE06": "0.98 -0.19 0.08", "quadrupole_coupling_eQVzz/h_MHz": {"HSE06": -14.7, "DD-PBE0": -14.9, "r²SCAN": -13.0, "PBEsol": -9.12}, "η_in_HSE06": 0.37}, {"nucleus": "²⁹Si", "count": 1, "place_Å": "0.00 -3.38 -1.55", "from_the_nearest_atom_with_the_most_spin_Å": 1.69, "neighbours": "4 O at 1.61 to 1.69 Å", "spin_on_each_atom": {"HSE06": -0.004, "DD-PBE0": -0.004, "r²SCAN": -0.008, "PBEsol": -0.004}, "spin_in_its_sphere_in_HSE06": {"s": -0.004, "p": -0.009, "d": 0.003}, "isotropic_a_MHz": {"HSE06": 32.9, "DD-PBE0": 33.0, "r²SCAN": 33.1, "PBEsol": 27.0}, "axial_b_MHz": {"HSE06": -1.03, "DD-PBE0": -1.02, "r²SCAN": -0.88, "PBEsol": -0.69}, "principal_values_in_HSE06_MHz": [34.3, 33.5, 30.8], "axis_of_b_in_HSE06": "0.14 0.56 0.81"}, {"nucleus": "¹⁷O", "count": 1, "place_Å": "2.03 -3.26 1.04", "from_the_nearest_atom_with_the_most_spin_Å": 2.74, "neighbours": "1 Si at 1.63 Å and 2 Hf at 2.11 to 2.33 Å", "spin_on_each_atom": {"HSE06": 0.031, "DD-PBE0": 0.029, "r²SCAN": 0.041, "PBEsol": 0.048}, "spin_in_its_sphere_in_HSE06": {"s": 0.001, "p": 0.028}, "isotropic_a_MHz": {"HSE06": -6.63, "DD-PBE0": -6.8, "r²SCAN": -8.37, "PBEsol": -4.5}, "core's_part_of_a_in_HSE06_MHz": 4.59, "axial_b_MHz": {"HSE06": -5.85, "DD-PBE0": -5.6, "r²SCAN": -7.38, "PBEsol": -7.91}, "principal_values_in_HSE06_MHz": [-18.3, -0.84, -0.71], "axis_of_b_in_HSE06": "0.61 -0.58 0.54", "quadrupole_coupling_eQVzz/h_MHz": {"HSE06": 2.92, "DD-PBE0": 2.91, "r²SCAN": 2.68, "PBEsol": 2.56}, "η_in_HSE06": 0.89}, {"nucleus": "¹⁷⁷Hf", "count": 1, "place_Å": "-0.02 -3.34 1.54", "from_the_nearest_atom_with_the_most_spin_Å": 2.36, "neighbours": "8 O at 1.97 to 2.36 Å", "spin_on_each_atom": {"HSE06": -0.008, "DD-PBE0": -0.008, "r²SCAN": -0.009, "PBEsol": -0.007}, "spin_in_its_sphere_in_HSE06": {"p": -0.001, "d": -0.008}, "isotropic_a_MHz": {"HSE06": -12.1, "DD-PBE0": -12.1, "r²SCAN": -12.1, "PBEsol": -10.3}, "axial_b_MHz": {"HSE06": -0.47, "DD-PBE0": -0.48, "r²SCAN": -0.49, "PBEsol": -0.43}, "principal_values_in_HSE06_MHz": [-13.1, -11.8, -11.5], "axis_of_b_in_HSE06": "-0.23 -0.57 0.79"}, {"nucleus": "²⁹Si", "count": 1, "place_Å": "3.27 -3.26 -0.02", "from_the_nearest_atom_with_the_most_spin_Å": 3.45, "neighbours": "4 O at 1.63 Å", "spin_on_each_atom": {"HSE06": 0.0, "DD-PBE0": 0.0, "r²SCAN": 0.0, "PBEsol": 0.0}, "isotropic_a_MHz": {"HSE06": 1.08, "DD-PBE0": 1.07, "r²SCAN": 1.49, "PBEsol": 1.48}, "axial_b_MHz": {"HSE06": -0.38, "DD-PBE0": -0.38, "r²SCAN": -0.35, "PBEsol": -0.27}, "principal_values_in_HSE06_MHz": [1.5, 1.42, 0.33], "axis_of_b_in_HSE06": "0.92 -0.37 0.12"}, {"nucleus": "¹⁷⁷Hf", "count": 1, "place_Å": "0.00 -3.27 -4.52", "from_the_nearest_atom_with_the_most_spin_Å": 4.23, "neighbours": "8 O at 2.09 to 2.28 Å", "spin_on_each_atom": {"HSE06": 0.0, "DD-PBE0": 0.0, "r²SCAN": 0.0, "PBEsol": 0.0}, "isotropic_a_MHz": {"HSE06": -1.21, "DD-PBE0": -1.17, "r²SCAN": -1.17, "PBEsol": -1.2}, "axial_b_MHz": {"HSE06": 0.13, "DD-PBE0": 0.12, "r²SCAN": 0.14, "PBEsol": 0.16}, "principal_values_in_HSE06_MHz": [-1.38, -1.29, -0.95], "axis_of_b_in_HSE06": "0.99 0.03 0.10"}, {"nucleus": "¹⁷⁷Hf", "count": 1, "place_Å": "0.01 -6.62 0.00", "from_the_nearest_atom_with_the_most_spin_Å": 4.55, "neighbours": "8 O at 2.10 to 2.26 Å", "spin_on_each_atom": {"HSE06": 0.0, "DD-PBE0": 0.0, "r²SCAN": -0.001, "PBEsol": -0.001}, "isotropic_a_MHz": {"HSE06": -1.19, "DD-PBE0": -1.17, "r²SCAN": -1.15, "PBEsol": -1.33}, "axial_b_MHz": {"HSE06": 0.06, "DD-PBE0": 0.05, "r²SCAN": 0.11, "PBEsol": 0.15}, "principal_values_in_HSE06_MHz": [-1.28, -1.21, -1.07], "axis_of_b_in_HSE06": "0.73 -0.67 0.09"}, {"nucleus": "²⁹Si", "count": 1, "place_Å": "0.03 -0.02 -2.95", "from_the_nearest_atom_with_the_most_spin_Å": 3.24, "neighbours": "4 O at 1.58 to 1.66 Å", "spin_on_each_atom": {"HSE06": -0.001, "DD-PBE0": -0.001, "r²SCAN": -0.001, "PBEsol": -0.001}, "isotropic_a_MHz": {"HSE06": 0.82, "DD-PBE0": 0.71, "r²SCAN": 2.56, "PBEsol": 4.22}, "axial_b_MHz": {"HSE06": -0.36, "DD-PBE0": -0.36, "r²SCAN": -0.3, "PBEsol": -0.22}, "principal_values_in_HSE06_MHz": [1.23, 1.11, 0.1], "axis_of_b_in_HSE06": "-0.02 -0.63 0.77"}], "agreement_between_methods": {"about": "Each is against HSE06. The overlap is 1 − Σ|s − s′|/Σ(|s| + |s′|) over all atoms, and is 1 where their spins are the same. The counts and the mean are over the shells above that have a principal value of 5 MHz or more in HSE06, and the mean is of the changes' sizes, in the principal value whose axis lies nearest to that of HSE06's largest. DD-PBE0 has nearly HSE06's share of exact exchange in this host, so their agreement is little test.", "DD-PBE0": {"overlap_of_the_atoms'_spins": 0.99, "shells_with_the_same_sign_of_a": "4 of 4", "same_strongest_shell": true, "mean_change_in_the_largest_principal_value_percent": 1}, "r²SCAN": {"overlap_of_the_atoms'_spins": 0.9, "shells_with_the_same_sign_of_a": "4 of 4", "same_strongest_shell": true, "mean_change_in_the_largest_principal_value_percent": 9}, "PBEsol": {"overlap_of_the_atoms'_spins": 0.73, "shells_with_the_same_sign_of_a": "4 of 4", "same_strongest_shell": true, "mean_change_in_the_largest_principal_value_percent": 20}}, "host_crystal": {"space_group": "I4_1/amd", "primitive_cell_Å": ["3.2906 3.2906 2.9854", "-3.2906 -3.2906 2.9854", "3.2906 -3.2906 -2.9854"], "supercell_matrix": [[3, 1, 1], [-1, 0, 2], [-2, -3, -2]], "nearest_image_Å": 13.7}, "run_times": ["a rough start in PBEsol or PBEsol+U, an HSE06 relaxation, and the couplings in HSE06 and then in the three other methods, in VASP (179 atoms): 15,008 s on 16 vCPUs (AMD EPYC)."]}